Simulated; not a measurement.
{"material": "amorphous Ho₀.₇Si₀.₃O₁.₄₁N₀.₁₆ on Ge", "family": "amorphous insulators on silicon, germanium and other cubic channels", "design": {"channel": "Ge", "host": "Ho", "guest": "Si", "share": 0.3, "nitrogen": 0.1}, "what": "one cell of amorphous Ho₀.₇Si₀.₃O₁.₄₁N₀.₁₆", "formula": "Ho28N6O57Si12", "method": "Quenched from the melt with the learned potential PET-MAD, which also gave the vibrations, and relaxed with its cell in r²SCAN (our DFT code). The gap with vibrations is from one snapshot, so its difference from the gap at rest is noisy. A gap is at Γ. It passes over one filled level for every 20 anions, and up to as many empty ones that are spread over fewer than ten atoms. The optical permittivity is from r²SCAN in VASP.", "check_against_measurements": {"summary": "This method failed its check, against internal photoemission from one group on 12 channels and photoemission from seven groups on silicon. Between channels, a change in the insulator's conduction edge over the channel's valence edge was 0.68 eV off (root mean square), where 0.5 was allowed and predicting no change gives 0.70. A change of insulator was 0.69 eV off for electrons, against 0.64, and 0.87 for holes, against 0.92. Without silica, both were about twice as far off as predicting no change. Against internal photoemission, the conduction edges of insulators other than silica lay 0.5 eV too low on silicon, on average, and 0.5 eV too high on germanium. Barriers for holes were 0.7 eV too high on average, and Al₂O₃'s and HfO₂'s on silicon 0.9 to 2.3 eV too high. Nine of the alloy channels weren't compared, SiGe among them. The channel's gap, which the barrier for electrons subtracts, is unchecked, as are the density, the permittivity and the bonds.", "properties": {}}, "known_limit": "Where our DFT code holds a lanthanide's 4f shell in the core, it uses pslibrary's PAW files with an added f projector. That projector was set by agreement with VASP, so a repeat in VASP isn't wholly independent.", "caveats": ["The learned potential treated Ho as Y. DFT has Ho with its 4f shell in the core, so the edges leave out any 4f levels.", "By our own rule, a cell is partly crystallised if its cations' strongest Bragg peak is over half a perfect crystal's. Glassy ones have 0.15 to 0.4 of it, and some lie between.", "The hybrid's gaps of these glasses can miss those of real films by about 2 eV either way. Silica's is 9.9 eV against a measured 8.9 (Afanas'ev and Stesmans, 2000)."], "quench_ps": 13.8, "partly_crystallised": false, "density_g_cm3": 7.056, "optical_permittivity_zz": 3.578, "gap_ev": {"r2scan": 3.089, "hse06": 3.971, "dielectric_dependent_pbe0": 4.933, "dielectric_dependent_pbe0_with_vibrations": 4.921}, "cations": {"Ho": {"anions_around": 6.643, "median_bond_angstrom": 2.315}, "Si": {"anions_around": 4.0, "median_bond_angstrom": 1.646}}, "largest_force_left_ev_angstrom": 0.032, "structure_from_learned_potential": {"lattice_angstrom": [[11.28, 0.0, 0.0], [0.0, 11.28, 0.0], [0.0, 0.0, 11.28]], "sites_fractional": [["O", 0.5043, 0.2549, 0.5226], ["Ho", 0.3776, 0.9525, 0.305], ["Ho", 0.9062, 0.1158, 0.1543], ["O", 0.4207, 0.5282, 0.6013], ["Ho", 0.7268, 0.7824, 0.88], ["O", 0.8028, 0.5165, 0.1882], ["O", 0.911, 0.8442, 0.7701], ["Ho", 0.5858, 0.5861, 0.686], ["O", 0.1369, 0.7681, 0.7395], ["O", 0.83, 0.9153, 0.0418], ["Ho", 0.2517, 0.0757, 0.7732], ["O", 0.1694, 0.0065, 0.413], ["O", 0.9367, 0.4152, 0.357], ["O", 0.919, 0.6041, 0.5386], ["Si", 0.0352, 0.8593, 0.6988], ["Ho", 0.1387, 0.66, 0.9145], ["O", 0.0173, 0.511, 0.9735], ["N", 0.2498, 0.8126, 0.2379], ["Ho", 0.7601, 0.9097, 0.6212], ["O", 0.4789, 0.3797, 0.2943], ["O", 0.8422, 0.3915, 0.905], ["Ho", 0.3703, 0.3934, 0.4528], ["O", 0.9722, 0.1829, 0.3589], ["Si", 0.8896, 0.5262, 0.9028], ["O", 0.2632, 0.0615, 0.1904], ["O", 0.4183, 0.6422, 0.1627], ["O", 0.1992, 0.5916, 0.1161], ["O", 0.5505, 0.2772, 0.989], ["O", 0.2232, 0.3965, 0.5918], ["O", 0.0189, 0.7766, 0.043], ["Ho", 0.641, 0.1282, 0.8867], ["Si", 0.5166, 0.4133, 0.9498], ["Si", 0.5965, 0.7826, 0.4074], ["N", 0.7937, 0.1582, 0.0032], ["O", 0.5515, 0.8517, 0.286], ["O", 0.3755, 0.432, 0.9619], ["O", 0.7562, 0.4794, 0.6564], ["Si", 0.1368, 0.292, 0.6453], ["O", 0.0155, 0.6389, 0.3197], ["Ho", 0.0121, 0.5019, 0.1783], ["Si", 0.5268, 0.1818, 0.6437], ["O", 0.2073, 0.4247, 0.3221], ["O", 0.266, 0.5865, 0.7925], ["O", 0.5393, 0.4453, 0.8119], ["O", 0.2822, 0.7729, 0.0073], ["Ho", 0.0206, 0.283, 0.9368], ["Ho", 0.1059, 0.8003, 0.3767], ["O", 0.3706, 0.9098, 0.7084], ["Si", 0.8466, 0.5914, 0.6598], ["Ho", 0.0803, 0.5036, 0.4709], ["Ho", 0.1621, 0.2327, 0.2501], ["O", 0.0091, 0.3337, 0.5961], ["Ho", 0.823, 0.6242, 0.3592], ["Si", 0.8634, 0.2875, 0.3581], ["N", 0.4948, 0.808, 0.5222], ["Ho", 0.3983, 0.1416, 0.0706], ["O", 0.2892, 0.0148, 0.9463], ["O", 0.5894, 0.4851, 0.0492], ["Ho", 0.598, 0.235, 0.345], ["Si", 0.4551, 0.9334, 0.5919], ["O", 0.0033, 0.8713, 0.5556], ["N", 0.7711, 0.2443, 0.2458], ["O", 0.7209, 0.9655, 0.8077], ["O", 0.6204, 0.6451, 0.3627], ["Ho", 0.347, 0.4522, 0.1599], ["Ho", 0.7434, 0.3483, 0.0798], ["O", 0.938, 0.1971, 0.7903], ["O", 0.298, 0.2082, 0.3947], ["Ho", 0.8204, 0.2844, 0.6611], ["O", 0.6423, 0.2262, 0.713], ["Ho", 0.9087, 0.0269, 0.8708], ["Ho", 0.6284, 0.6424, 0.1531], ["Si", 0.2904, 0.706, 0.1426], ["Ho", 0.3406, 0.4187, 0.764], ["Ho", 0.1634, 0.9375, 0.0805], ["Ho", 0.0042, 0.0725, 0.5252], ["O", 0.0043, 0.3043, 0.1347], ["O", 0.7974, 0.6202, 0.9524], ["O", 0.5586, 0.0349, 0.6175], ["O", 0.2674, 0.2871, 0.1074], ["Ho", 0.3056, 0.6984, 0.6396], ["O", 0.8144, 0.7545, 0.2016], ["O", 0.7713, 0.2862, 0.4697], ["Ho", 0.6413, 0.9548, 0.1337], ["O", 0.5448, 0.7343, 0.8006], ["N", 0.5281, 0.0131, 0.9929], ["O", 0.5142, 0.091, 0.2373], ["O", 0.1907, 0.6687, 0.4959], ["Ho", 0.4422, 0.8572, 0.9155], ["O", 0.6025, 0.7888, 0.0341], ["O", 0.0768, 0.9918, 0.7406], ["O", 0.3702, 0.0171, 0.5029], ["O", 0.0441, 0.0869, 0.0098], ["Si", 0.9129, 0.8303, 0.128], ["O", 0.4123, 0.1914, 0.7311], ["O", 0.8353, 0.0779, 0.5974], ["Si", 0.2538, 0.1039, 0.48], ["O", 0.1724, 0.2884, 0.7888], ["O", 0.9876, 0.9209, 0.2181], ["O", 0.9393, 0.5715, 0.7717], ["O", 0.7297, 0.8235, 0.4471], ["O", 0.7544, 0.7013, 0.6828], ["N", 0.1774, 0.1567, 0.5941]]}, "structure_after_r2scan": {"lattice_angstrom": [[11.195, 0.213, -0.148], [0.213, 11.225, -0.225], [-0.148, -0.225, 11.155]], "sites_fractional": [["O", 0.5157, 0.2512, 0.5109], ["Ho", 0.3701, 0.9613, 0.3106], ["Ho", 0.8962, 0.1092, 0.1423], ["O", 0.4272, 0.519, 0.6028], ["Ho", 0.7163, 0.7833, 0.8847], ["O", 0.8135, 0.5287, 0.1942], ["O", 0.917, 0.8459, 0.7596], ["Ho", 0.5906, 0.569, 0.6987], ["O", 0.1401, 0.7574, 0.7277], ["O", 0.8189, 0.9282, 0.0505], ["Ho", 0.2523, 0.082, 0.7691], ["O", 0.1664, 0.0033, 0.4112], ["O", 0.946, 0.4096, 0.3653], ["O", 0.916, 0.6173, 0.5423], ["Si", 0.0422, 0.8593, 0.692], ["Ho", 0.1325, 0.659, 0.9045], ["O", 0.0206, 0.5147, 0.9793], ["N", 0.2548, 0.8188, 0.2354], ["Ho", 0.7625, 0.9043, 0.63], ["O", 0.4571, 0.3673, 0.2819], ["O", 0.855, 0.3912, 0.89], ["Ho", 0.3617, 0.39, 0.4495], ["O", 0.9872, 0.1744, 0.3295], ["Si", 0.8932, 0.5275, 0.9027], ["O", 0.2593, 0.0679, 0.1884], ["O", 0.4178, 0.6318, 0.1569], ["O", 0.1942, 0.5991, 0.117], ["O", 0.5219, 0.2625, 0.9869], ["O", 0.2247, 0.3898, 0.5892], ["O", 0.0102, 0.7825, 0.0361], ["Ho", 0.6321, 0.1228, 0.8863], ["Si", 0.5165, 0.4029, 0.957], ["Si", 0.5857, 0.7807, 0.4063], ["N", 0.7917, 0.1696, 0.9848], ["O", 0.5404, 0.8508, 0.2853], ["O", 0.377, 0.4428, 0.9639], ["O", 0.7664, 0.4789, 0.6552], ["Si", 0.1304, 0.3023, 0.6553], ["O", 0.0145, 0.6455, 0.3277], ["Ho", 0.0165, 0.5077, 0.1862], ["Si", 0.5354, 0.1796, 0.6348], ["O", 0.197, 0.4257, 0.3128], ["O", 0.269, 0.5836, 0.7903], ["O", 0.5459, 0.4331, 0.8199], ["O", 0.2767, 0.7711, 0.0025], ["Ho", 0.0554, 0.2862, 0.9509], ["Ho", 0.1174, 0.7991, 0.378], ["O", 0.3743, 0.9153, 0.7133], ["Si", 0.8481, 0.5961, 0.6633], ["Ho", 0.0769, 0.5095, 0.4819], ["Ho", 0.1533, 0.2358, 0.2436], ["O", 0.0083, 0.3766, 0.628], ["Ho", 0.823, 0.6491, 0.3606], ["Si", 0.8793, 0.2815, 0.3595], ["N", 0.4817, 0.8081, 0.5159], ["Ho", 0.3921, 0.1374, 0.0669], ["O", 0.2832, 0.0169, 0.9438], ["O", 0.604, 0.464, 0.0562], ["Ho", 0.5879, 0.2338, 0.3275], ["Si", 0.4514, 0.9353, 0.593], ["O", 0.012, 0.8753, 0.5469], ["N", 0.7686, 0.2522, 0.2552], ["O", 0.7168, 0.9579, 0.8107], ["O", 0.6189, 0.6436, 0.3555], ["Ho", 0.3292, 0.4504, 0.1528], ["Ho", 0.7754, 0.3545, 0.0809], ["O", 0.9804, 0.2039, 0.7935], ["O", 0.2839, 0.2086, 0.3994], ["Ho", 0.8365, 0.2872, 0.6896], ["O", 0.6517, 0.2201, 0.7105], ["Ho", 0.9126, 0.0394, 0.8516], ["Ho", 0.6259, 0.6341, 0.1496], ["Si", 0.2919, 0.707, 0.1382], ["Ho", 0.3484, 0.4152, 0.761], ["Ho", 0.1602, 0.939, 0.0778], ["Ho", 0.983, 0.0753, 0.5073], ["O", 0.9821, 0.3158, 0.1306], ["O", 0.7889, 0.6157, 0.9523], ["O", 0.564, 0.0283, 0.6109], ["O", 0.2328, 0.2902, 0.08], ["Ho", 0.3148, 0.6941, 0.6424], ["O", 0.8081, 0.7678, 0.2008], ["O", 0.8427, 0.239, 0.4915], ["Ho", 0.6319, 0.9412, 0.1397], ["O", 0.5355, 0.7272, 0.7982], ["N", 0.5245, 0.0058, 0.9926], ["O", 0.5092, 0.0862, 0.2357], ["O", 0.2031, 0.6614, 0.4913], ["Ho", 0.4312, 0.8553, 0.9126], ["O", 0.5917, 0.7798, 0.0343], ["O", 0.0927, 0.9817, 0.7532], ["O", 0.3611, 0.0275, 0.5154], ["O", 0.0414, 0.0896, 0.0167], ["Si", 0.9085, 0.837, 0.1287], ["O", 0.4169, 0.1931, 0.7168], ["O", 0.8564, 0.0641, 0.6447], ["Si", 0.2374, 0.1083, 0.4839], ["O", 0.1922, 0.2958, 0.7929], ["O", 0.9861, 0.9242, 0.2219], ["O", 0.943, 0.5854, 0.7793], ["O", 0.7206, 0.8233, 0.4486], ["O", 0.7457, 0.7016, 0.6903], ["N", 0.1488, 0.1617, 0.5927]]}, "run_times": ["r²SCAN and HSE06 on the channel's crystal in our DFT code (8 atoms): 44 s on 16 vCPUs (Intel Xeon).", "melt, quench and vibrations of the glass with PET-MAD, 6 runs (103 atoms): 984 to 1,941 s each on 4 vCPUs (AMD EPYC, Intel Xeon).", "r²SCAN relaxation of the glass in our DFT code, 6 runs (103 atoms): 131 to 362 s each on 16 vCPUs (AMD EPYC, Intel Xeon).", "levels of the glass in our DFT code, once with HSE06 and twice with dielectric-dependent PBE0, 6 runs (103 atoms): 192 to 350 s each on 16 vCPUs (AMD EPYC, Intel Xeon).", "melt and quench of the insulator on the channel with PET-MAD, 10 runs (232 atoms): 513 to 1,157 s each on 16 vCPUs (AMD EPYC, Intel Xeon).", "r²SCAN relaxation of the stack in our DFT code, 10 runs (232 atoms): 349 to 1,801 s each on 16 vCPUs (AMD EPYC, Intel Xeon)."]}